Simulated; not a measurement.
{"formula": "C12H20Cl2PdS2", "space_group": "P-1", "property": "effective masses", "method": {"name": "r²SCAN+rVV10 without spin–orbit coupling or phonons, as the bare bands' conductivity masses, averaged over each edge's carriers at 300 K", "program": "The DFT code and BoltzTraP2 26.3.1"}, "notes": ["A carrier's mass is the harmonic mean over directions.", "The distance to the next band is the least at one k-point, among the states within 0.1 eV of the edge.", "A density-of-states mass gives the effective density of states at 300 K, and can lie under the conductivity mass where a band isn't parabolic.", "Values are capped at 50 mₑ. A heavier mass is only rough, and the interpolation's noise can make it far too light.", "Coordinates of k are in the reciprocal axes of the conventional cell.", "The remaining notes are on the crystal's structure and ground state.", "In a crystal of molecules, the gap in r²SCAN+rVV10 was typically 35 to 45% narrower than by G₀W₀ in our tests."], "caution": "Some of these results are doubtful; see the notes after them.", "structure": {"cell": {"a": 6.088, "b": 6.653, "c": 17.728, "alpha": 83.38, "beta": 80.08, "gamma": 81.72}, "sites": [["Pd", "1a", 0, 0, 0], ["Pd", "1h", 0.5, 0.5, 0.5], ["C", "2i", 0.035, 0.7668, 0.4343], ["C", "2i", 0.0285, 0.7731, 0.8328], ["C", "2i", 0.0859, 0.5581, 0.806], ["C", "2i", 0.1016, 0.5961, 0.379], ["C", "2i", 0.1997, 0.0164, 0.3314], ["C", "2i", 0.2134, 0.9119, 0.4122], ["C", "2i", 0.2355, 0.8854, 0.8117], ["C", "2i", 0.2566, 0.4426, 0.8569], ["C", "2i", 0.2675, 0.8444, 0.2763], ["C", "2i", 0.2959, 0.5965, 0.9092], ["C", "2i", 0.3178, 0.6473, 0.3274], ["C", "2i", 0.4102, 0.7693, 0.8609], ["H", "2i", 0.028, 0.409, 0.6562], ["H", "2i", 0.0639, 0.5195, 0.1862], ["H", "2i", 0.0328, 0.7039, 0.4939], ["H", "2i", 0.0285, 0.0918, 0.3301], ["H", "2i", 0.1264, 0.1413, 0.1819], ["H", "2i", 0.1297, 0.1484, 0.5713], ["H", "2i", 0.1304, 0.4462, 0.4102], ["H", "2i", 0.1334, 0.8267, 0.2448], ["H", "2i", 0.1567, 0.5703, 0.7448], ["H", "2i", 0.189, 0.3115, 0.891], ["H", "2i", 0.1924, 0.0438, 0.8251], ["H", "2i", 0.2243, 1.0124, 0.4551], ["H", "2i", 0.2959, 0.8849, 0.7498], ["H", "2i", 0.3136, 0.1328, 0.3175], ["H", "2i", 0.3711, 0.5304, 0.9591], ["H", "2i", 0.4164, 0.5208, 0.2983], ["H", "2i", 0.4173, 0.387, 0.8236], ["H", "2i", 0.4132, 0.8756, 0.2336], ["H", "2i", 0.4606, 0.8698, 0.8976], ["H", "2i", 0.4382, 0.2976, 0.1749], ["S", "2i", 0.0046, 0.7144, 0.9379], ["S", "2i", 0.4769, 0.7367, 0.3943], ["Cl", "2i", 0.2651, 0.8265, 0.0716], ["Cl", "2i", 0.3818, 0.751, 0.5838]], "relaxed_in": "r²SCAN+rVV10", "starting_structure": "a measured one from the Crystallography Open Database"}, "values": {"electron_mass_mₑ": 2.8, "electron_masses_by_direction_mₑ": {"at 6° from the normal to the ac plane": 1.1, "at 3° from a": 5.1, "normal to the ab plane": "over 50"}, "electron_density_of_states_mass_mₑ": 3.0, "effective_density_of_conduction_states_at_300_K_per_cm3": 1.3e+20, "conduction_bottom_at": "zone-boundary point k = (0, 0.5, 0)", "distance_to_the_next_conduction_band_eV": 0.28, "hole_mass_mₑ": 29, "hole_masses_by_direction_mₑ": {"along a": 10, "at 5° from the normal to the ac plane": "over 50", "normal to the ab plane": "over 50"}, "hole_density_of_states_mass_mₑ": 10, "effective_density_of_valence_states_at_300_K_per_cm3": 8.4e+20, "valence_top_at": "zone-boundary point k = (0.5, 0.5, 0)", "distance_to_the_next_valence_band_eV": 0.14}, "ground_state": {"method": "r²SCAN+rVV10", "program": "dft", "energy_above_hull_meV_per_atom": 63, "magnetic_order": "none"}, "notes_on_the_results": {"notes": ["Electrons, whose edge lies at the zone-boundary point k = (0, 0.5, 0): 1.15 mₑ at 6° from the normal to the ac plane, 5.13 at 3° from a and 1900 normal to the ab plane, with a harmonic mean of 2.82. Their density-of-states mass, with all bands and valleys, is 3.00 mₑ. At the edge's own wavevector, the next band lies 0.37 eV higher. Among the states within 0.1 eV of the edge, that vertical distance falls to about 0.28 eV.", "Holes, whose edge lies at the zone-boundary point k = (0.5, 0.5, 0): 10.1 mₑ along a, 200 at 5° from the normal to the ac plane and 38000 normal to the ab plane, with a harmonic mean of 28.9. Their density-of-states mass, with all bands and valleys, is 10.4 mₑ. At the edge's own wavevector, the next band lies 0.23 eV lower. Among the states within 0.1 eV of the edge, that vertical distance falls to about 0.14 eV.", "HSE06 puts the valence top at zone-boundary point k = (0.5, 0.5, 0.5), so the holes' masses may differ from these.", "The remaining notes are on the crystal's structure and ground state.", "Its volume ends 6% smaller than in the measured structure from which it began. The calculation leaves out thermal and zero-point expansion."], "on_the_method": {"known_error": "We have no test on crystals of molecules or on bands as narrow as its holes', whose masses depend strongly on the functional, and whose real carriers often hop as small polarons."}}, "run_times": {"this_property": ["r²SCAN+rVV10 single point with band energies, 6 runs (74 atoms, 16 k-points): from 18 s (bands at 50 k-points) to 58 s (bands at 320 k-points) on 16 vCPUs, summing to 3.1 min.", "BoltzTraP2, band interpolation and Boltzmann transport (74 atoms, 7 bands, 237 irreducible k-points): 6 s on 4 vCPUs (AMD EPYC).", "Together these used 51 vCPU-minutes."]}}